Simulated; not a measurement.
{"formula": "RhBi", "space_group": "P6_3/mmc", "property": "optical response and colour of a metal", "method": {"name": "r²SCAN", "program": "dft", "known_error": "In our tests on 21 metals, its reflectance near 633 nm missed the measured one by 4 percentage points in the median, but by 19 to 28 in copper, TiN and AuAl₂, and in an earlier test by 38 in VN."}, "notes": ["The spectrum is that of independent particles, without local fields or spin–orbit coupling. The free electrons' damping isn't calculated, but taken as 0.1 eV. The transitions between bands are smeared by 0.1 eV, and their lifetimes, which would smooth peaks and dips, are left out.", "A reflectance is a flat surface's at normal incidence, and the colour is that of its mirror reflection in daylight. They and ε are means over polarisations. The film is free-standing and has that mean ε, and the sunlight is AM1.5G. The sphere is far smaller than the wavelength, and a value for a range is a mean over photon energy. The dip is the lowest clear local minimum from 390 to 750 nm, and its place is only rough.", "The lowest plasmon is taken as the first energy at which ε₁ rises through zero with an ε₂ under 2, or under 5 if that zero is sharp. The strongest peak of energy loss can lie far higher. Over 8 eV ε₁ often grazes zero, so the plasmon can be many eV wide, and another zero could have counted. Its energy hasn't been tested against measurement."], "values": {"unscreened_plasma_energy_of_free_electrons_eV": 6.44, "least_unscreened_plasma_energy_over_polarisations_eV": 5.62, "polarisation_of_plasmon_and_onset": "across c", "lowest_plasmon_eV": 16.36, "interband_onset_eV": null, "reflectance_percent": {"450 nm": 41, "550 nm": 49, "633 nm": 57, "650 nm": 59}, "permittivity_at_633_nm": {"ε1": -6.0, "ε2": 13}, "dip_in_reflectance": {"wavelength_nm": 440, "reflectance_percent": 41}, "interband_ε2": {"0.5 eV": 20, "0.75 eV": 28, "1 eV": 42, "1.25 eV": 28, "1.5 eV": 18, "2 eV": 12, "3 eV": 14, "5 eV": 7.7}, "plasmonic_quality_−ε1/ε2_at_633_nm": 0.46, "colour_CIELAB": {"L*": 76, "a*": 4, "b*": 9, "C*": 10}, "sunlight_absorbed_by_an_opaque_piece_percent": 37, "daylight_through_a_10_nm_film_percent": 36, "width_of_hyperbolic_range_eV": 0.0, "absorption_of_a_small_sphere_in_water_um2_per_um3": {"400 to 700 nm": 18, "700 to 1350 nm": 4.9}, "mean_interband_ε2_from_800_to_2500_nm": 29}, "structure": {"cell": {"a": 4.13, "c": 5.691}, "sites": [["Rh", "2a", 0, 0, 0], ["Bi", "2c", "1/3", "2/3", 0.25]], "relaxed_in": "r²SCAN", "starting_structure": "a measured one from the Crystallography Open Database"}, "ground_state": {"method": "r²SCAN", "program": "dft", "energy_above_hull_meV_per_atom": 0, "magnetic_order": "none"}, "notes_on_the_results": {"notes": ["The free electrons' plasma energy is 6.44 eV (6.8 across c and 5.6 along c). The plasmon is given for light polarised across c, where the crystal conducts best. That polarisation's ε₁ first rises through zero at 2.63 eV, but with an ε₂ of 11 that is too damped to count as a plasmon. The lowest zero that is sharp, or has little loss, is the plasmon at 16.36 eV.", "Up to 8 eV, the mean ε₂ of the transitions between bands has local peaks of 42 at 1.0 eV and 16 at 3.8 eV. For light polarised across c, the ε₂ of the transitions between bands is already over 1 at 0.3 eV, the lowest energy that is looked at, so no onset is given. A clear window, in which it stays under 1 just above the plasmon, is looked for only where the plasmon lies under 5 eV.", "At 633 nm, by axis, ε is −8.5 + 13i across c and −0.96 + 12i along c. Depending on the polarisation, it reflects 63% across c and 47% along c, a contrast of 16 points.", "Between 0.5 and 5 eV, a small sphere of it in water absorbs with its most prominent peak at 2.48 eV, where its cross-section for each volume is 22 μm² per μm³ and ε is −2.0 + 11i for the polarisation that absorbs most. By 5 eV that cross-section has risen further, to 68. The sphere's plasmon needs ε₁ near −3.5 and a small ε₂.", "From 2.08 eV to 2.62 eV, ε₁ is negative for one polarisation and positive for another, and that is the widest of several such stretches. But to count as hyperbolic it has to be larger in size than ε₂ in both, and no such range is 0.05 eV wide. Within that stretch it comes nearest at 2.35 eV, where ε is −3.4 + 11i across c and 2.9 + 9.5i along c."]}, "run_times": {"this_property": ["r²SCAN single point with independent-particle optics (4 atoms, 968 k-points, 35 empty bands): 6.2 min on 4 vCPUs (Intel Xeon)."]}}